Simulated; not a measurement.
{"formula": "Al5O8", "space_group": "P6_3mc", "property": "band gap", "method": {"name": "HSE06, without phonons or spin–orbit coupling", "program": "dft", "known_error": "In our tests HSE06 and r²SCAN disagreed on which magnets are half-metals, as on Co₂MnSi and Co₂FeSi, and we have no test of one spin's gap against measurement."}, "notes": ["HSE06 exaggerates a metal's splitting of the spins, and can make a half-metal of one that really has no such gap, or no moments.", "The calculation keeps the crystal's symmetry, so it could miss a gap that needs orbitals or charges to order, or atoms to pair.", "The remaining notes are on the crystal's structure and ground state.", "Without a U, r²SCAN can turn an insulating oxide or halide with moments into a metal.", "r²SCAN can give a metal moments that are too large, or that the real one lacks, and can choose the wrong order."], "caution": "The crystal's structure or ground state is in some doubt; see the notes after the results.", "values": {"band_gap_eV": 0.0, "gap_of_one_spin_eV": 7.56, "sizes_of_the_largest_moments_within_atomic_spheres_μB": {"O": 0.29}}, "structure": {"cell": {"a": 5.541, "c": 8.939}, "sites": [["Al", "2b", "1/3", "2/3", 0], ["Al", "2b", "1/3", "2/3", 0.4127], ["Al", "6c", 0.1617, 0.8383, 0.688], ["O", "2a", 0, 0, 0.087], ["O", "2b", "1/3", "2/3", 0.7978], ["O", "6c", 0.1714, 0.8286, 0.2995], ["O", "6c", 0.4876, 0.5124, 0.5585]], "relaxed_in": "r²SCAN", "starting_structure": "a calculated one from the Alexandria database"}, "ground_state": {"method": "r²SCAN", "program": "dft", "energy_above_hull_meV_per_atom": 111, "band_gap_eV": 0.0, "magnetic_order": "ferromagnetic", "kind_of_order_is_decided_in_this_method": false}, "notes_on_the_results": {"notes": ["It is a half-metal in HSE06: the majority spin has a gap of 7.56 eV, with the Fermi level about 1.2 eV above the gap's lower edge.", "In r²SCAN it is a half-metal too.", "The remaining notes are on the crystal's structure and ground state.", "The magnetic order is undecided, since the lowest states are too close to rank with confidence.", "The ground state's Fermi level lies about 0.3 eV below a gap of about 5.9 eV, with 2 holes between them for every 26 atoms."]}, "run_times": {"this_property": ["HSE06 single point with band energies (26 atoms, 75 k-points, bands at 9 k-points, spin-polarised): 5.3 min on 16 vCPUs (AMD EPYC)."]}}